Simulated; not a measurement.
{"formula": "Rb2CdPH", "space_group": "P2_1/m", "property": "relaxed structure and formation energy", "method": {"name": "r²SCAN+rVV10", "program": "dft"}, "notes": ["A learned potential took the relaxation's first steps, and DFT finished it. No distortion of lower symmetry was looked for, except any that an order of spins or orbitals brings, so the crystal may be unstable against one.", "The hull is built from a list of measured and predicted phases of these elements, in the same method. Most of those were relaxed by a learned potential and then loosely by DFT, which in a few left the potential's cell as it was.", "The formation energy leaves out zero-point energy, which matters with so much hydrogen.", "A label such as Rb1 counts that element's sites, in the structure's order.", "The formation energy is relative to bcc Rb, hcp Cd, black P (measured enthalpies usually start from red P or else from white P, which lies higher) and H₂ molecules.", "Our list of phases has no other structure of this formula, so none was compared.", "The gap in r²SCAN+rVV10 is typically 20 to 30% too narrow, by our tests."], "values": {"formation_energy_eV_per_atom": -0.355, "energy_above_hull_meV_per_atom": 36, "cohesive_energy_eV_per_atom": 2.13, "band_gap_eV": 1.9, "gap_is_direct": false, "least_direct_gap_eV": 2.03, "density_g_per_cm3": 3.67, "volume_Å3_per_atom": 28.56, "magnetic_order": "none", "dimensions_of_bonding": 3, "is_polar": false, "nearest_neighbours_Å": {"Cd–H": 1.9, "Cd–P": 2.52, "Rb–H": 2.88}, "neighbours": {"Rb1": "2 H at 3.08 Å (90° apart), 1 Cd at 3.48 Å and 3 P (2 at 3.53 and 1 at 3.60 Å) [1 more P at 3.96 Å]", "Rb2": "3 H (1 at 2.88 and 2 at 3.13 Å), 3 Cd (1 at 3.49 and 2 at 3.60 Å) and 3 P (2 at 3.54 and 1 at 3.66 Å)", "Cd": "1 H at 1.90 Å and 2 P at 2.52 Å (P–Cd–P 120°) [CdHP₂ trigonal plane]", "P": "2 Cd at 2.52 Å (120° apart) and 6 Rb at 3.53 to 3.66 Å", "H": "1 Cd at 1.90 Å and 5 Rb (1 at 2.88, 2 at 3.08 and 2 at 3.13 Å)"}, "lowest_mixture_of_other_formulas": [{"formula": "RbCdP", "space_group": "P4/nmm", "share_of_atoms": 0.6, "formation_energy_eV_per_atom": -0.465, "structure_is_from": "Alexandria"}, {"formula": "RbH", "space_group": "Fm-3m", "share_of_atoms": 0.4, "formation_energy_eV_per_atom": -0.279, "structure_is_from": "the Materials Project"}], "energy_above_that_mixture_meV_per_atom": 36}, "structure": {"cell": {"a": 7.311, "b": 4.353, "c": 9.49, "beta": 108.99}, "sites": [["Rb", "2e", 0.1644, 0.25, 0.4003], ["Rb", "2e", 0.2268, 0.25, 0.9521], ["Cd", "2e", 0.5376, 0.25, 0.7396], ["P", "2e", 0.6444, 0.25, 0.2938], ["H", "2e", 0.811, 0.25, 0.8224]], "relaxed_in": "r²SCAN+rVV10", "before_relaxation": {"source": "a calculated one from the Alexandria database", "space_group": "P2_1/m", "cell": {"a": 7.394, "b": 4.386, "c": 9.941, "beta": 109.96}, "sites": [["Rb", "2e", 0.1722, 0.25, 0.4041], ["Rb", "2e", 0.2262, 0.25, 0.9505], ["Cd", "2e", 0.535, 0.25, 0.7459], ["P", "2e", 0.6497, 0.25, 0.2893], ["H", "2e", 0.8099, 0.25, 0.8221]]}}, "notes_on_the_results": {"notes": ["Through its 2 P and 1 H, Cd shares corners with 2 Cd (Cd–P–Cd 120°). That count leaves out Rb.", "No moments survive from a start with parallel spins.", "The band gap is indirect, from a point near k = (0.5, 0.4, 0) to a point near k = (0.33, 0, −0.29). The least direct gap lies at a point near k = (0.32, 0, −0.3). Here k is in the reciprocal axes of the conventional cell."], "on_the_method": {"known_error": "On compounds with a large volume per atom in our tests, it missed measured formation enthalpies by 0.06 eV per atom and volumes by 1.7% on average. Its competing phases and elements may have used any of our builds. Put on one zero, their energies agreed within 0.13 meV per atom in nine of ten, but about one magnetic run in fifty ended in another state."}}, "run_times": {"relaxation_and_ground_state": ["The learned potential PET-MAD, first guess at the structure, which DFT may not use (10 atoms): 15 s on 4 vCPUs (AMD EPYC).", "r²SCAN+rVV10 single point (10 atoms, 36 k-points, spin-polarised): 15 s on 4 vCPUs (Intel Xeon).", "r²SCAN+rVV10 single point (10 atoms, 140 k-points): 12 s on 16 vCPUs (Intel Xeon).", "r²SCAN+rVV10 relaxation (10 atoms, 36 k-points, 5 steps): 12 s on 16 vCPUs (Intel Xeon).", "r²SCAN+rVV10 single point with band energies, 3 runs (10 atoms, 36 k-points): from 6 s (bands at 85 k-points) to 14 s (bands at 59 k-points) on 16 vCPUs, summing to 29 s.", "Together these used 16 vCPU-minutes."]}}